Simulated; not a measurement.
{"formula": "LaRhGa2", "space_group": "Cmmm", "property": "Bader charges", "method": {"name": "r²SCAN, with Bader's analysis of the density", "program": "our DFT code", "known_error": "In our tests on over 100 crystals, our DFT code's and VASP's mean charges of an element differed by 0.01 e in the median, and by about 0.3 e at most, in perchlorates, where our DFT code's match a calculation with all the electrons."}, "notes": ["Sites are numbered by element in the order of the structure's list, and are given only where an element's atoms differ by 0.05 e or more.", "A Bader charge is not an oxidation state: in a salt it's usually smaller, and in an alloy it also counts how the atoms share the space.", "Our own script averages the atoms' charges, and gives any maximum of the density on a bond between two like atoms of a non-metal or metalloid to those atoms.", "Electrons between the atoms, as in an electride, count as an atom's unless the density has a maximum there."], "values": {"mean_charges_e": {"La": 1.54, "Rh": -1.08, "Ga": -0.23}, "charges_of_unlike_sites_e": {"Ga1": 0.14, "Ga2": 0.15, "Ga3": -0.6}, "mean_basin_volumes_Å3": {"La": 22.5, "Rh": 21.6, "Ga": 19.6}}, "structure": {"cell": {"a": 4.224, "b": 18.565, "c": 4.251}, "sites": [["La", "4i", 0, 0.3564, 0], ["Rh", "4j", 0, 0.0759, 0.5], ["Ga", "2a", 0, 0, 0], ["Ga", "2c", 0.5, 0, 0.5], ["Ga", "4j", 0, 0.2122, 0.5]], "relaxed_in": "r²SCAN", "starting_structure": "a calculated one, made by putting other elements into a structure from the Materials Project or the Crystallography Open Database and relaxing it with the learned potential PET-OMat"}, "ground_state": {"method": "r²SCAN", "program": "our DFT code", "energy_above_hull_meV_per_atom": 41, "magnetic_order": "none"}, "run_times": {"this_property": ["Our DFT code, r²SCAN single point with Bader charges (8 atoms, 540 k-points): 39 s on 4 vCPUs (AMD EPYC)."]}}